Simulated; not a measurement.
{"formula": "Ac2SnI2", "space_group": "R-3m", "property": "refractive index and optical absorption", "method": {"name": "r²SCAN+rVV10 by independent particles, moved to HSE06's gap, without excitons, local fields, phonons or spin–orbit coupling", "program": "dft", "known_error": "In our tests on 54 crystals with direct gaps over 1.2 eV, it missed the refractive index measured below the gap by 3% on average, while Abbe numbers were about a quarter too high, and absorption near the edge was often only half the measured."}, "notes": ["Local fields would lower the index and the absorption most for light polarised perpendicular to its layers. In our tests on four layered semiconductors, that index less the one within the layers was 0.2 to 0.6 too high, so a large birefringence may be half the real one, and a small one many times too small or of the wrong sign. If p, d or f levels of I form a band edge, spin–orbit coupling mixes them, which can shrink the spread between polarisations.", "Coordinates of k are in the reciprocal axes of the conventional cell.", "The remaining notes are on the crystal's structure and ground state.", "With spin–orbit coupling a gap in r²SCAN+rVV10 is usually too narrow, so it needn't be nearer the real one than the gap without."], "caution": "The crystal's structure or ground state is in some doubt; see the notes after the results.", "structure": {"cell": {"a": 4.814, "c": 32.911}, "sites": [["Ac", "6c", 0, 0, 0.3891], ["Sn", "3a", 0, 0, 0], ["I", "6c", 0, 0, 0.2162]], "relaxed_in": "r²SCAN+rVV10", "starting_structure": "a calculated one from the Open Quantum Materials Database"}, "values": {"refractive_index_at_long_wavelengths": 3.23, "electronic_permittivity": 10.5, "refractive_index_at_589_nm": 2.95, "refractive_index_at_589_nm_by_polarisation": {"across c": 2.72, "along c": 3.37}, "birefringence_at_long_wavelengths": 0.709, "birefringence_at_589_nm": 0.65, "abbe_number": null, "onset_of_direct_absorption_at_1_per_μm_eV": 0.85, "onset_above_band_gap_eV": 0.13, "onset_of_direct_absorption_at_10_per_μm_eV": 0.87, "direct_absorption_at_589_nm_per_μm": 23, "efficiency_of_an_ideal_solar_cell_0.5_μm_thick_by_direct_absorption_percent": 20.9}, "ground_state": {"method": "r²SCAN+rVV10", "program": "dft", "energy_above_hull_meV_per_atom": 0, "magnetic_order": "none"}, "notes_on_the_results": {"notes": ["Every transition is moved up by 0.19 eV, which makes the least direct gap 0.85 eV, as in HSE06. The band gap in HSE06 is 0.71 eV, and without phonons nothing is absorbed between the two.", "The transition across r²SCAN+rVV10's least direct gap, at the zone-boundary point k = (0, 0.5, 1), is allowed: its Kane energy 2|p|²/m is 1.22 eV, as a mean over polarisations (1.8 across c and 0.00 along c).", "Some polarisation reaches 1 per μm at 0.85 eV, and at 1.20 eV all of them do, a spread of 0.36 eV. By axis, it is first reached at 0.85 eV across c and 1.20 eV along c.", "Up to 8 eV, the mean ε₂, smoothed by 0.1 eV, has peaks of 10 at 1.0 eV, 5.2 at 2.1 eV and 9.5 at 4.4 eV.", "Light of 589 nm lies above the direct gap, so the index there is the real part of a complex one, which we haven't tested and which can change fast with the wavelength. The mean index doesn't rise from 656 nm to 486, where it is 2.61 and 2.37, so it has no Abbe number.", "Sunlight (AM1.5G) offers 59.9 mA/cm² above the band gap of 0.71 eV, of which a film 500 nm thick on a mirror, with no reflection at its front, absorbs 52.3 by direct transitions. With only the radiative loss of a perfect absorber with that gap, a film's efficiency would be 20.9%.", "Spin–orbit coupling, which is left out, narrows the band gap by 0.14 eV, but hardly changes the least direct one.", "The onsets share the error of HSE06's gap. In our tests on 27 semiconductors to which it gave under 1 eV, HSE06 missed the measured gap by 0.2 eV on average.", "The remaining notes are on the crystal's structure and ground state.", "At its size, the gap in r²SCAN+rVV10 is typically 20 to 40% too narrow, by our tests, and can be under half the real one."]}, "run_times": {"this_property": ["HSE06 single point with band energies (5 atoms, 100 k-points, bands at 4 k-points): 3.7 min on 16 vCPUs (AMD EPYC).", "r²SCAN+rVV10 single point with independent-particle optics, 2 runs (5 atoms, 200 k-points): 39 s (1 k-point for the optics, 34 empty bands) and 4.5 min (61 empty bands, k·p interpolation between the k-points) on 4 vCPUs (Intel Xeon).", "Together these used 79 vCPU-minutes."]}}